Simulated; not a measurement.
{"formula": "BaBi6O4(AsO4)4", "space_group": "P-1", "property": "spin–orbit splittings at the band edges", "method": {"name": "r²SCAN with spin–orbit coupling", "program": "dft", "known_error": "In our tests on 11 semiconductors with no atom heavier than tellurium, r²SCAN's split-off energies were typically 5% under the measured ones (in Carrier and Wei, arXiv:cond-mat/0403409), while its gaps are usually too narrow, and its spin splittings have had only one test against measurement (Sakano et al., arXiv:1205.3005)."}, "notes": ["The bands, and so the gap, were made self-consistent with spin–orbit coupling, with no atom moved.", "The crystal has an inversion, which with time reversal keeps every level twofold, so no band's spins are split.", "Coordinates of k are in the reciprocal axes of the conventional cell.", "The remaining notes are on the crystal's structure and ground state.", "With spin–orbit coupling a gap in r²SCAN is usually too narrow, so it needn't be nearer the real one than the gap without."], "caution": "The crystal's structure or ground state is in some doubt; see the notes after the results.", "values": {"r²SCAN_gap_without_the_coupling_eV": 3.88, "r²SCAN_gap_with_the_coupling_eV": 3.38, "valence_top_at": "near k = (0.42, 0.33, −0.42)", "conduction_bottom_at": "near k = (0.44, 0.08, −0.1)", "valence_spin_splitting_meV": 0, "valence_spin_splitting_coefficient_α_eV_Å": 0, "conduction_spin_splitting_meV": 0, "conduction_spin_splitting_coefficient_α_eV_Å": 0}, "structure": {"cell": {"a": 7.19, "b": 7.91, "c": 9.37, "alpha": 107.18, "beta": 93.46, "gamma": 111.48}, "sites": [["Ba", "1a", 0, 0, 0], ["Bi", "2i", 0.2032, 0.708, 0.6699], ["Bi", "2i", 0.3324, 0.1178, 0.5131], ["Bi", "2i", 0.4393, 0.7959, 0.0802], ["As", "2i", 0.0453, 0.2752, 0.7547], ["As", "2i", 0.3554, 0.4075, 0.2647], ["O", "2i", 0.0583, 0.7961, 0.4318], ["O", "2i", 0.1273, 0.2669, 0.2885], ["O", "2i", 0.135, 0.8212, 0.1513], ["O", "2i", 0.157, 0.5188, 0.8312], ["O", "2i", 0.2149, 0.1702, 0.7555], ["O", "2i", 0.3348, 0.9061, 0.8969], ["O", "2i", 0.3606, 0.3246, 0.0773], ["O", "2i", 0.3849, 0.6408, 0.3164], ["O", "2i", 0.4455, 0.9693, 0.6326], ["O", "2i", 0.4608, 0.6149, 0.6299]], "relaxed_in": "r²SCAN", "starting_structure": "a guess, made by putting other elements into another crystal's structure, and relaxing or resizing it with learned potentials"}, "ground_state": {"method": "r²SCAN", "program": "dft", "energy_above_hull_meV_per_atom": 0, "magnetic_order": "none"}, "notes_on_the_results": {"notes": ["Without the coupling, neither edge is a threefold level that lies clear of the other bands, so no split-off energy is given.", "The remaining notes are on the crystal's structure and ground state.", "The ground state's band edges weren't searched for again with spin–orbit coupling, so its gap with that may be too wide.", "Without spin–orbit coupling, a wide gap in r²SCAN of an oxide of Bi is typically within about 10% of the measured edge of absorption."]}, "run_times": {"this_property": ["r²SCAN+SOC single point with band energies (31 atoms, 24 k-points, with a search for the band edges over many further k-points): 31 s on 16 vCPUs (AMD EPYC)."]}}